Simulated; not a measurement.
{"step": "Si(CH3)2(CHCH2)* → Si(CH3)2* + CH2CH*", "face": "η₂-CuAl(001)", "about": "Part of a network of reactions for the thermal atomic layer deposition of CuAl on itself. The slab was cut from the crystal at rev-vdW-DF2's lattice (a = 12.064, b = 4.085, c = 6.914 Å), and is 11.3 Å thick, with its lowest 70% of atoms held and Al and Cu outermost. That cell is monoclinic, with β = 124.9°. In rev-vdW-DF2 it had the lowest surface energy of 43 endings of 6 low-index faces that aren't polar, each in its smallest cell, at chemical potentials midway between those of the film's equilibria with its two neighbouring solids. In rev-vdW-DF2's tests of this slab with Cl, CO and an adatom, a finer k-mesh than the energies' moved an energy of adsorption by up to 0.02 eV (1.6%), a wider cell (where the site was the same) by 0.01 eV (1.1%), and more held layers by 0.05 eV (3.6%), where the percentages are of those energies' mean size. The film is taken to be this form of the crystal, though it may grow in another, or be amorphous.", "method": "Plane-wave PAW DFT in our DFT code. rev-vdW-DF2 made the structures and vibrations, from starts that learned potentials proposed, and r²SCAN+rVV10, optB88-vdW and RPBE are single points on those structures. optB88-vdW is close kin to rev-vdW-DF2, so their agreement shows little, and RPBE has no dispersion, so it binds large fragments too weakly. A star marks what is adsorbed. Each fragment is alone in its cell on a clean face, where a film that grows is crowded and rough. Energies are electronic, with no zero-point energy unless they say so. The slab is Al60Cu55, with its lowest 80 atoms held, in a cell of 1.23 nm² by 30 Å, with a dipole correction. Its k-mesh is 2×2 shifted for structures and 3×3 shifted for energies, which are extrapolated from a Gaussian smearing of 0.2 eV. Each energy had a search for lower electronic states. rev-vdW-DF2's also tested for a magnet, and the other methods have spin only where it found one. Wavenumbers are with the slab held still, so by the reduced mass the stretch of a bond to one of its atoms is too low, by up to about half where that atom is much the lighter. Reactants and products are each at their lowest found, and apart, from runs that aren't among those timed here. Atoms count as bonded within 1.22 times the sum of their covalent radii plus 0.1 Å, and hollows of different stacking aren't told apart.", "search": "The learned potential PET-MAD began 18 scans and 40 guesses with the bonds half made, and refined the lowest, which it also tried at 24 other places. Another learned potential climbed from 32 copies of the lowest tops. DFT tried 4 of the lowest paths, and a lower one may exist. Moves between sites and conformers are taken to be faster than the step. One calculator jumped between all these structures, which is the likely cause of any warning on its trajectory's energy.", "known_errors": ["Against 15 barriers of small molecules on Ru, Rh, Ir and NiAl, derived from measurements (three are those of functionals that match molecular beams, one of them RPBE), the mean absolute error was 0.41 eV (46% of the mean size) in rev-vdW-DF2, 0.50 (55%) in r²SCAN+rVV10, 0.35 (39%) in optB88-vdW and 0.16 (18%) in RPBE. On average rev-vdW-DF2 put the 7 from the gas 0.56 eV (77%) too low, the 5 splittings on the surface 0.29 eV (31%) too low and the 3 recombinations 0.28 eV (22%) too high. In rev-vdW-DF2, 29 differences between them of over 0.2 eV (0.87 on average) were 58% off, and 86% had the right sign. So rev-vdW-DF2 missed our pass mark (0.2 eV and 25%, with differences under 50% off and 85% right in sign). RPBE met it. Trends between faces are barely tested. No measured case had a halogen, a precursor or a large ligand, or was on Mo or a silicide.", "A random 162 steps were searched again on PET-MAD alone, about three times as hard and from another seed. In rev-vdW-DF2 its top was over 0.1 eV lower (about 14% of a typical barrier) in 24, and that much higher in 11. Only 10 of the lower ones were converged saddles that lead to the products, and those were at most 0.5 eV lower.", "As a test of the program alone, VASP made r²SCAN+rVV10 single points on the same structures for 1099 steps of smaller fragments without spin. Its barriers differed from our DFT code's by a mean 0.004 eV (0.6% of their mean size), and by at most 0.03."], "outcome": "The top is a saddle that was converged on DFT's forces, with a negative curvature along its mode. DFT relaxations from its two sides gave the structures before and after it. Those could stop at 0.05 eV/Å, so either may be a shelf and no true minimum.", "top_above_the_reactants_eV": {"rev-vdW-DF2": 1.63, "r²SCAN+rVV10": 1.62, "optB88-vdW": 1.68, "RPBE": 1.49, "range": "0.19 eV, 12% of their mean size (0.06 eV without RPBE)"}, "reaction_energy_eV": {"rev-vdW-DF2": 0.77, "r²SCAN+rVV10": 1.04, "optB88-vdW": 0.7, "RPBE": 0.69, "range": "0.35 eV, 44% of their mean size (0.34 eV without RPBE)", "signs": "agree"}, "rates": {"about": "By transition-state theory, at kT/h over the highest in free energy of the top and the two sides, with no tunnelling, diffusion or count of equivalent paths. Where two fragments meet, a constant is per site, and is to be multiplied by both coverages. The adsorbate's atoms vibrate harmonically on a rigid slab, with imaginary modes and those under 50 cm⁻¹ raised to that, which understates the entropy of what is loosely bound.", "°C": [200, 300, 400], "forward": {"rev-vdW-DF2_zero_point_change_to_the_top_eV": -0.04, "rev-vdW-DF2_prefactor_over_the_top_at_300_°C_per_s": "3.6e+14", "log10_rate_constant_per_s": {"rev-vdW-DF2": [-2.5, 0.6, 2.7], "r²SCAN+rVV10": [-2.4, 0.7, 2.8], "optB88-vdW": [-3.1, 0.1, 2.3], "RPBE": [-1.1, 1.7, 3.7], "range": [2.0, 1.6, 1.4], "range_without_RPBE": [0.7, 0.6, 0.5]}}, "backward": {"rev-vdW-DF2_zero_point_change_to_the_top_eV": 0.0, "rev-vdW-DF2_prefactor_over_the_top_at_300_°C_per_s": "1.8e+14", "log10_rate_constant_per_s": {"rev-vdW-DF2": [5.0, 6.7, 7.9], "r²SCAN+rVV10": [8.0, 9.2, 10.0], "optB88-vdW": [3.6, 5.6, 6.9], "RPBE": [5.5, 7.1, 8.2], "range": [4.4, 3.6, 3.1], "range_without_RPBE": [4.4, 3.6, 3.1]}}}, "in_rev-vdW-DF2": {"apart": {"Si(CH3)2(CHCH2)*": "C to 1 Al (×2); Si to 1 Al", "Si(CH3)2*": "Si to 2 Al", "CH2CH*": "C to 2 Al; C to 1 Al"}, "along_the_path": {"before": {"eV_against_the_top_on_the_structures_mesh": -0.84, "parting_C4–Si6_Å": 1.88, "bonded": "C to 1 Al (×2); Si to 1 Cu"}, "top": {"eV_against_the_top_on_the_structures_mesh": 0.0, "parting_C4–Si6_Å": 2.87, "bonded": "C to 1 Al; Si to 1 Cu"}, "after": {"eV_against_the_top_on_the_structures_mesh": -0.42, "parting_C4–Si6_Å": 4.26, "bonded": "C to 1 Al; Si to 1 Al and 1 Cu"}}, "at_the_top": {"bonds_to_the_slab_Å": {"C4–Al(s)": [2.0], "Si6–Cu(s)": [2.22]}, "own_bonds_Å": {"C1–C4": 1.35, "Si6–C7": 1.89, "Si6–C11": 1.89}, "bader_charge_e": -0.55, "bader_charges_e": {"C1": -0.09, "C4": -0.69, "Si6": 1.57, "C7": -0.72, "C11": -0.72}, "work_function_eV": {"clean": 4.09, "with_it": 3.77}, "d_band_centre_of_the_bonded_atoms_when_clean_eV": -3.45, "largest_move_of_a_slab_atom_Å": 0.54, "wavenumbers_cm-1": "113i 43 46 59 80 122 135 144 162 174 191 234 285 423 453 638 658 677 703 735 832 924 954 1004 1214 1222 1225 1372 1386 1390 1397 1402 1540 2928 2929 2952 2980 3000 3001 3010 3011 3051", "structure_Å": "C1 0.00 0.00 3.23; H2 -0.06 -0.29 4.29; H3 -0.28 1.04 3.01; C4 0.38 -0.85 2.25; H5 0.61 -1.88 2.57; Si6 3.15 -0.11 2.15; C7 3.49 -1.61 3.25; H8 2.89 -1.56 4.17; H9 4.55 -1.61 3.54; H10 3.27 -2.56 2.74; C11 3.27 1.41 3.27; H12 2.41 1.45 3.95; H13 4.18 1.34 3.88; H14 3.31 2.35 2.70; Al(s) 0.46 -0.40 0.31; Cu(s) 2.99 -0.10 -0.06"}}, "run_times": ["a search for a fragment's poses with the learned potential PET-MAD (129 atoms): 1,078 s on 16 vCPUs (Intel Xeon).", "a search for a step's saddles with the learned potential PET-MAD (129 atoms): 3,336 s on 16 vCPUs (AMD EPYC).", "rev-vdW-DF2 search for a saddle and its ends in our DFT code, with the learned potential PET-MAD choosing the steps, 2 runs (129 atoms): 664 to 1,233 s each on 16 vCPUs (AMD EPYC).", "rev-vdW-DF2 relaxation of a slab in our DFT code (115 atoms): 109 s on 16 vCPUs (Intel Xeon).", "rev-vdW-DF2 single point on a slab in our DFT code, with a search for lower electronic states, 3 runs (115 to 129 atoms): 36 to 521 s each on 16 vCPUs (AMD EPYC).", "r²SCAN+rVV10 single point on a slab in our DFT code, with a search for lower electronic states, 2 runs (115 to 129 atoms): 228 to 241 s each on 16 vCPUs (AMD EPYC).", "optB88-vdW single point on a slab in our DFT code, with a search for lower electronic states, 2 runs (115 to 129 atoms): 110 to 135 s each on 16 vCPUs (Intel Xeon).", "RPBE single point on a slab in our DFT code, with a search for lower electronic states, 2 runs (115 to 129 atoms): 85 to 119 s each on 16 vCPUs (AMD EPYC, Intel Xeon).", "searches for saddles and their ends with a learned potential, and not DFT (129 atoms): 25 s on one shared H100.", "rev-vdW-DF2 force constants of an adsorbate by finite differences in our DFT code, 3 runs (129 atoms): 613 to 2,279 s each on 16 vCPUs (AMD EPYC, Intel Xeon)."]}